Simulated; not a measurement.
{"reaction": "SbMe2(NCO) → SbMe2 + NCO", "what": "Loss of NCO from (isocyanato)dimethylantimony as a radical, in the gas", "ligands": {"Me": "methyl", "NCO": "isocyanato"}, "about": "Each species is calculated as one uncharged molecule in vacuum, in its lowest form found, whatever its form in a real solid, liquid or vapour. Molecules are chosen to fill series, and some have never been made.", "series": ["Loss of NCO from MMe2(NCO) as a radical, in the gas", "Loss of X from SbMe2X as a radical, in the gas", "Loss of NCO from Sb(NCO)Z2 as a radical, in the gas"], "method": {"program": "The DFT code, in Gaussian basis sets, with all electrons and scalar relativity (X2C).", "structures": "Shapes, conformers and spins were searched with the learned potential OrbMol-v2. The lowest few of each spin were then relaxed in PBE0-D3(BJ), which also gave the harmonic vibrations. That used x2c-TZVPPall on C and H, and the energies' basis on other atoms.", "energies": "Single points on those structures, each with a search for lower electronic states, in x2c-TZVPPall (quadruple zeta from K on) with added diffuse functions, and with no counterpoise correction. Open shells are unrestricted, and so is a singlet where that lowers it. Each species has the spin that is lowest in ωB97M-V, which is the main method. ωB97M(2) is a double hybrid.", "CCSD(T)": "On restricted Hartree–Fock orbitals, in x2c-TZVPPall, plus MP2's change on going to x2c-QZVPPall with added diffuse functions. Hf to Hg instead have cc-pwCVTZ-PP and cc-pwCVQZ-PP, with core potentials. The valence is correlated, with any shells just under it, and the rest is frozen. It isn't extrapolated to a complete basis.", "thermal_terms": "An ideal gas at 1 bar, of rigid rotors with PBE0-D3(BJ)'s unscaled harmonic vibrations. The entropy of modes under about 100 cm⁻¹ is damped by Grimme's formula. Only one conformer counts, so entropies and free energies of floppy molecules are rough. All the methods share these terms, and the spin–orbit shift.", "charges_and_bond_orders": "Intrinsic charges and spin populations come from the DFT code's own form of intrinsic atomic orbitals, and bond orders are Wiberg–Mayer indices in similar orbitals.", "spin_orbit_coupling": "Its shift is that of self-consistent two-component PBE0, in a triple-zeta basis with spin–orbit core potentials on heavy atoms. A light degenerate radical has its first-order lowering instead, and a free F, Cl or Br atom has its hydride's shift plus that lowering (an atom's from the DFT code's built-in PBE atom)."}, "check_against_measurements": "This reaction counts as unchecked, as the check had too few cases like it. On 36 measured main-group bond enthalpies (nearly all to H, halogens or alkyls, and none of them to Ga or In), ωB97M-V is off by a mean of 10 kJ/mol (3.1%), and passes the marks that were set beforehand.", "check_of_the_search": "Of 139 random reactions that were searched again, with 2.5 times the effort and other random starts, 0 of 263 species and 2 of 32 saddles came out over 4 kJ/mol lower. The largest fall in a barrier was 41 kJ/mol (13%). The reaction enthalpies moved by a mean of 0.1 kJ/mol (0.04%). That leaves out 1 whose repeat hadn't ended.", "products_less_reactants": {"enthalpy_at_298_K_kJ_per_mol": {"ωB97M-V": 339.6, "PBE0-D3(BJ)": 339.5, "r²SCAN-D4": 330.9, "ωB97M(2)": 349.7, "CCSD(T)": 340.4}, "agreement": "The 5 values agree on its sign. They span 19 kJ/mol, or 6% of ωB97M-V's.", "its_parts_kJ_per_mol": {"ωB97M-V electronic energy": 350.0, "spin–orbit shift": -1.4, "PBE0-D3(BJ) zero-point energy": -10.4, "heating to 298 K": 1.4}, "PBE0-D3(BJ)_entropy_at_298_K_J_per_mol_K": 158, "ωB97M-V_Gibbs_energy_at_1_bar_kJ_per_mol": {"298 K": 293, "500 K": 259, "700 K": 226}, "D3(BJ)_dispersion's_part_of_PBE0's_value_kJ_per_mol": 8.3}, "the_broken_bond_in_PBE0-D3(BJ)": {"ligand": "NCO", "distances_Å": {"Sb–N": 2.046}, "bond_order": 0.71, "relaxed_force_constant_N_per_m": 232, "ligand's_intrinsic_charge_e": -0.5, "ligand's_Bader_charge_e": -0.67, "electronic_energy_to_part_the_unrelaxed_fragments_kJ_per_mol": 352, "their_relaxation_afterwards_kJ_per_mol": {"the rest": -1, "the ligand": -2}}, "ceilings_on_the_rate": {"method": "A rough ceiling, as no path was searched: the equilibrium constant, times the rate at which the two products would rejoin if every collision of hard spheres 5 Å across did so, and at most kT/h. A barrier to rejoining, a change of spin or the need to line up makes the real rate lower, perhaps by powers of ten. It's the forward rate alone, in the high-pressure limit, so a small molecule at a reactor's pressure can be far slower, and a surface far faster. The rates aren't checked against measurements, and an error of 10 kJ/mol changes one 8-fold at 300 °C. The methods share their entropies, whose error can be tenfold too, and isn't in the spread.", "200 °C": {"log10_of_the_rate_per_s": {"ωB97M-V": -19.3, "PBE0-D3(BJ)": -19.3, "r²SCAN-D4": -18.3, "ωB97M(2)": -20.4, "CCSD(T)": -19.4}, "spread_across_methods_in_powers_of_ten": 2.1, "in_ωB97M-V": {"set_by": "the products' parting", "ΔH_kJ_per_mol": 338, "log10_of_the_prefactor_of_exp(−ΔH/RT)_per_s": 18.1}}, "300 °C": {"log10_of_the_rate_per_s": {"ωB97M-V": -12.7, "PBE0-D3(BJ)": -12.7, "r²SCAN-D4": -11.9, "ωB97M(2)": -13.7, "CCSD(T)": -12.8}, "spread_across_methods_in_powers_of_ten": 1.7, "in_ωB97M-V": {"set_by": "the products' parting", "ΔH_kJ_per_mol": 338, "log10_of_the_prefactor_of_exp(−ΔH/RT)_per_s": 18.0}}, "400 °C": {"log10_of_the_rate_per_s": {"ωB97M-V": -8.1, "PBE0-D3(BJ)": -8.1, "r²SCAN-D4": -7.5, "ωB97M(2)": -8.9, "CCSD(T)": -8.2}, "spread_across_methods_in_powers_of_ten": 1.5, "in_ωB97M-V": {"set_by": "the products' parting", "ΔH_kJ_per_mol": 337, "log10_of_the_prefactor_of_exp(−ΔH/RT)_per_s": 18.0}}}, "species": [{"species": "SbMe2(NCO)", "name": "(isocyanato)dimethylantimony", "formula": "C3H6NOSb", "spin": "singlet", "starts_relaxed": {"by the learned potential": 24, "by DFT, until clearly higher": 2}, "in_PBE0-D3(BJ)": {"bonds_to_the_centre": [{"ligand": "Me", "count": 2, "distances_Å": {"Sb–C": 2.142}, "bond_order": 0.95, "relaxed_force_constant_N_per_m": 214, "ligand's_intrinsic_charge_e": -0.23}, {"ligand": "NCO", "count": 1, "distances_Å": {"Sb–N": 2.046}, "bond_order": 0.71, "relaxed_force_constant_N_per_m": 232, "ligand's_intrinsic_charge_e": -0.5}], "angles_degrees": {"C–Sb–C": [94], "C–Sb–N": [93]}, "centre's_charge_e": {"intrinsic": 0.96, "Bader": 1.34}, "dipole_moment_D": 3.88, "highest_filled_level_eV": -7.04, "orbital_gap_eV": 6.0, "zero_point_energy_kJ_per_mol": 224.8, "entropy_at_298_K_J_per_mol_K": 396, "strongest_harmonic_infrared_bands_[cm⁻¹,km/mol]": [[427, 63], [533, 34], [771, 19], [839, 21], [2334, 1753]], "atoms_Å": "Sb 0.000 0.000 0.000; C 0.846 -0.010 1.968; H 0.261 -0.677 2.601; H 1.877 -0.363 1.914; H 0.835 0.996 2.383; C -0.081 -2.136 -0.147; H -0.549 -2.534 0.752; H 0.933 -2.528 -0.240; H -0.657 -2.427 -1.024; O -3.850 1.447 0.251; C -2.879 0.825 0.441; N -1.919 0.146 0.693"}}, {"species": "SbMe2", "name": "dimethylantimony", "formula": "C2H6Sb", "spin": "doublet", "⟨S²⟩_in_ωB97M-V": 0.754, "starts_relaxed": {"by the learned potential": 16, "by DFT, until clearly higher": 1}, "in_PBE0-D3(BJ)": {"bonds_to_the_centre": [{"ligand": "Me", "count": 2, "distances_Å": {"Sb–C": 2.16}, "bond_order": 0.97, "relaxed_force_constant_N_per_m": 205, "ligand's_intrinsic_charge_e": -0.23}], "angles_degrees": {"C–Sb–C": [93]}, "centre's_charge_e": {"intrinsic": 0.46, "Bader": 0.7}, "centre's_intrinsic_spin_population": 1.01, "dipole_moment_D": 0.82, "highest_filled_level_eV": -5.53, "orbital_gap_eV": 3.17, "zero_point_energy_kJ_per_mol": 187.7, "entropy_at_298_K_J_per_mol_K": 322, "strongest_harmonic_infrared_bands_[cm⁻¹,km/mol]": [[522, 40], [838, 24], [1455, 16], [3054, 23], [3163, 12]], "atoms_Å": "Sb 0.000 0.000 0.000; C 1.793 -0.312 -1.163; H 2.605 0.291 -0.754; H 2.077 -1.364 -1.120; H 1.621 -0.027 -2.200; C 0.912 -0.697 1.830; H 0.193 -0.646 2.646; H 1.244 -1.728 1.705; H 1.774 -0.073 2.070"}}, {"species": "NCO", "name": "the neutral radical of the isocyanato ligand", "formula": "CNO", "smiles": "[N]=C=O", "spin": "doublet", "⟨S²⟩_in_ωB97M-V": 0.764}], "run_times": ["search over shapes, conformers and spins, with the learned potential OrbMol-v2, 3 runs (3 to 12 atoms): 10 to 54 s each on 4 vCPUs (AMD EPYC).", "PBE0-D3(BJ) relaxations and vibrations, in the DFT code, 3 runs (3 to 12 atoms): 67 to 242 s each on 4 vCPUs (AMD EPYC, Intel Xeon).", "single points in four functionals, with PBE0's charges and bond orders, in the DFT code, 3 runs (3 to 12 atoms): 20 to 81 s each on 4 vCPUs (AMD EPYC).", "PBE0 single points without and with spin–orbit coupling, in the DFT code, 3 runs (3 to 12 atoms): 8 to 20 s each on 4 vCPUs (AMD EPYC).", "CCSD(T) in a triple-zeta basis, and MP2 in a quadruple-zeta one, in the DFT code (12 atoms): 60 s on 16 vCPUs (AMD EPYC).", "CCSD(T) in a triple-zeta basis, and MP2 in a quadruple-zeta one, in the DFT code (9 atoms): 71 s on 8 vCPUs (Intel Xeon).", "CCSD(T) in a triple-zeta basis, and MP2 in a quadruple-zeta one, in the DFT code (3 atoms): 20 s on 4 vCPUs (AMD EPYC).", "PBE0-D3(BJ) single points of the two unrelaxed fragments, in the DFT code (9 atoms): 5 s on 4 vCPUs (AMD EPYC)."]}